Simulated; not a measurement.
{"molecule": "TaCl5(NHMe2)", "what": "The cross section and rate for the ionisation of pentachloro(dimethylamine)tantalum by electrons, with its polarisability, in the gas", "formula": "C2H7Cl5NTa", "ligands": {"NHMe2": "dimethylamine"}, "about": "Each species is calculated as one molecule in vacuum, in its lowest form found. Molecules are chosen to fill series, and some have never been made.", "series": ["The ions of MCl5(NHMe2), in the gas", "The ions of TaCl5L (L neutral), in the gas"], "method": {"structure": "The lowest form found of the neutral, a singlet, from starts that the learned potential OrbMol-v2 proposed. It was relaxed in ωB97X-D3(BJ), in PySCF.", "cross_section": "The binary-encounter-Bethe (BEB) model of Kim and Rudd (Phys. Rev. A 50, 3954), a formula with no fitted constant, on the binding and kinetic energies of Hartree–Fock orbitals from PySCF 2.15.1. Those are in def2-TZVP. The level with the largest share (85%) of the orbital that ωB97X-D3(BJ)'s ion lacks is moved to ωB97M-V's vertical ionisation energy, as is any that lies above that, and the others keep Hartree–Fock's energies, which are often too deep. The rates depend strongly on those levels, so they're rougher than the peak. It's the total over all the ions that a collision gives, but leaves out excitation followed by autoionisation. Orbitals of like energies are listed together. Atoms beyond Ne have that basis uncontracted, and SBKJC core potentials, after Huo and Kim (Chem. Phys. Lett. 319, 576). Ionisation from those cores is left out.", "on_G₀W₀'s_levels": "The same sum, on ωB97X-D3(BJ)'s orbitals in that basis, with their binding energies from PySCF's G₀W₀ (density-fitted, by analytic continuation), and with no level moved. Each estimates a band of the photoelectron spectrum, without spin–orbit coupling, though beyond about 20 eV a real band often breaks up into satellites. Levels that DFT puts deeper than 40 eV only keep DFT's energies, and are marked so. A level's make-up is Löwdin's, in the free atoms' orbitals.", "dipole_and_polarisability": "ωB97M-V without its VV10 term, in PySCF, with all electrons in x2c-TZVPPall and diffuse functions. The polarisability is the electronic part alone, from the dipole in small static fields."}, "checks_against_measurements": ["On 1 measured peak cross section of a transition metal's compound, BEB on Hartree–Fock's levels is off by 0.30 Å² (2.0%), but that is too few to judge. BEB on G₀W₀'s levels is off by 9.7%.", "The rates, and the cross sections away from the peak, aren't checked.", "On 23 measured first photoelectron bands of transition metals' compounds (mostly closed shells), G₀W₀ is off by a mean of 0.25 eV (2.6%) and at most 0.7 eV, which passes the limit of 5% that was set beforehand. Their deeper levels aren't checked.", "On 16 measured polarisabilities (of hydrides, halides, three metallocenes and OsO4), ωB97M-V is off by a mean of 0.31 Å³ (3.6%), which passes the limit of 6% that was set beforehand, as do its trends. It had no case like this one, so this counts as unchecked."], "doubts": ["Some of these results are doubtful; see the notes after them."], "vertical_ionisation_energy_eV": {"ωB97M-V": 10.66, "PBE0-D3(BJ)": 10.13, "r²SCAN-D4": 9.84, "B2GP-PLYP-D3(BJ)": 10.3}, "Hartree–Fock_orbitals_[binding_eV,kinetic_eV,electrons]": [[11.6, 25.9, 2, "moved to the ionisation energy"], [12.3, 25.2, 8], [12.4, 24.2, 2], [12.5, 30.7, 2], [13.6, 31.0, 2], [13.8, 25.2, 4], [14.3, 22.0, 4], [14.6, 22.0, 2], [15.2, 33.1, 2], [15.4, 27.4, 4], [15.7, 29.2, 2], [16.0, 23.6, 2], [16.1, 27.3, 2], [17.7, 34.6, 2], [18.8, 28.7, 2], [19.9, 32.0, 2], [25.0, 37.6, 2], [27.1, 37.1, 2], [29.3, 15.9, 8], [30.1, 14.3, 2], [34.9, 47.1, 2], [53.5, 46.8, 6], [92.7, 36.3, 2], [307.2, 435.9, 4], [425.8, 601.9, 2]], "BEB_cross_section_Å²": {"12 eV": 0.173, "15 eV": 2.36, "20 eV": 8.45, "30 eV": 17.1, "50 eV": 24.3, "70 eV": 25.9, "100 eV": 25.2, "200 eV": 19.9, "500 eV": 11.6, "1000 eV": 7.01}, "its_peak": {"eV": 74, "Å²": 25.9}, "BEB_rate_coefficient_for_Maxwellian_electrons_m³_per_s": {"kT = 2 eV": {"value": 3.3e-16, "with_the_methods'_highest_and_lowest_ionisation_energies": [3.3e-16, 3.9e-16]}, "kT = 3 eV": {"value": 3.6e-15, "with_the_methods'_highest_and_lowest_ionisation_energies": [3.6e-15, 3.9e-15]}, "kT = 5 eV": {"value": 2.8e-14, "with_the_methods'_highest_and_lowest_ionisation_energies": [2.8e-14, 3e-14]}, "kT = 10 eV": {"value": 1.7e-13, "with_the_methods'_highest_and_lowest_ionisation_energies": [1.7e-13, 1.7e-13]}}, "on_G₀W₀'s_levels": {"G₀W₀_levels_[binding_eV,kinetic_eV,electrons,make-up]": [[10.7, 26.3, 2, "100% Cl 3p"], [11.3, 25.6, 10, "97% Cl 3p"], [11.4, 32.2, 2, "67% Cl 3p, 22% N 2p"], [12.4, 30.2, 2, "53% Cl 3p"], [12.6, 25.4, 4, "91% Cl 3p"], [13.1, 22.9, 4, "75% Cl 3p"], [13.4, 23.3, 2, "63% Cl 3p, 22% Ta 5d"], [13.9, 27.9, 4, "64% Cl 3p, 20% Ta 5d"], [14.2, 33.1, 2, "49% C 2p, 30% H 1s"], [14.5, 23.5, 2, "70% Cl 3p"], [14.5, 29.0, 2, "31% C 2p, 25% H 1s"], [15.1, 27.7, 2, "57% C 2p, 35% H 1s"], [16.4, 35.5, 2, "44% C 2p, 31% N 2p"], [17.1, 28.6, 2, "41% C 2p, 26% N 2p"], [18.2, 32.7, 2, "36% N 2p, 32% C 2p"], [22.3, 38.4, 2, "35% H 1s, 28% C 2s"], [24.0, 38.2, 2, "47% C 2s, 29% H 1s"], [24.5, 16.0, 8, "91% Cl 3s"], [25.2, 14.4, 2, "80% Cl 3s"], [29.9, 47.8, 2, "48% N 2s"], [48.1, 46.7, 6, "98% Ta 5p", "DFT's"], [82.7, 36.7, 2, "98% Ta 5s", "DFT's"], [281.1, 435.5, 4, "99% C 1s", "DFT's"], [394.4, 601.4, 2, "100% N 1s", "DFT's"]], "BEB_cross_section_Å²": {"12 eV": 0.608, "15 eV": 4.26, "20 eV": 11.6, "30 eV": 21.4, "50 eV": 29.1, "70 eV": 30.4, "100 eV": 29.2, "200 eV": 22.7, "500 eV": 13.1, "1000 eV": 7.85}, "its_peak": {"eV": 70, "Å²": 30.4}, "BEB_rate_coefficient_for_Maxwellian_electrons_m³_per_s": {"kT = 2 eV": 5.8e-16, "kT = 3 eV": 5.6e-15, "kT = 5 eV": 4e-14, "kT = 10 eV": 2.1e-13}, "agreement": "Its first level, at 10.68 eV, is within 1% of ωB97M-V's vertical ionisation energy. Its peak is 17% above that on Hartree–Fock's levels, and its rate at kT = 3 eV is 55% above theirs."}, "in_ωB97M-V": {"dipole_moment_D": 4.87, "mean_polarisability_Å³": 22.5}, "atoms_in_ωB97X-D3(BJ)_Å": "Ta 0.000 0.000 0.000; Cl 1.687 -1.463 0.410; Cl -1.398 -0.784 1.705; Cl -1.151 -1.318 -1.523; Cl 1.003 1.099 -1.779; Cl 0.779 1.669 1.444; C -1.471 2.842 -0.843; N -1.770 1.552 -0.181; C -3.077 1.034 -0.646; H -1.361 2.674 -1.921; H -0.533 3.251 -0.450; H -2.291 3.556 -0.666; H -1.866 1.745 0.814; H -3.321 0.110 -0.110; H -3.864 1.785 -0.469; H -3.015 0.817 -1.719", "notes_on_the_results": {"doubts": ["ωB97M-V lies 0.36 eV outside the other functionals' range for the vertical ionisation energy, so the main value is unsure. In smaller compounds of transition metals where it did so, CCSD(T) usually lay towards the others."]}, "run_times": ["ωB97X-D3(BJ) relaxations of a neutral species, with its vibrations, and its single points in four functionals and with spin–orbit coupling, and its ions at that structure, its Hartree–Fock orbitals and its dipole in small fields, in PySCF (16 atoms): 1,191 s on 16 vCPUs (AMD EPYC).", "ωB97X-D3(BJ) single points of a neutral and its cation, with the neutral's Hartree–Fock orbitals and G0W0 levels, in PySCF (16 atoms): 454 s on 16 vCPUs (AMD EPYC)."]}